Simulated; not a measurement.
{"formula": "ScCo5P3", "space_group": "Pnma", "property": "orbital make-up of the electronic states", "method": {"name": "r²SCAN, with Löwdin's projections of the states", "program": "our DFT code", "known_error": "In our tests on 61 crystals, our DFT code and VASP agreed within 0.05 eV on a centre and 1 point on a share nine times in ten, but another choice of orbitals often changes a share by 10 to 60% of itself, and typically moves a centre by 0.1 eV, or by 0.3 for an early metal's d and 0.7 for a metal's p."}, "notes": ["Our DFT code projects the states on free atoms' orbitals, made orthogonal by Löwdin's method, and our own script averages over energy, so counts and shares are approximate.", "A shell's centre is the mean energy of the middle 80% of its filled states, over all its element's atoms, and its marks are the means around their 10% and 90% points. Its count includes its share of the bonds, so a formally empty shell has one too.", "Energies are from the Fermi level, and states are counted down to −12 eV, or −17 for Sc 3d and P 3p. A shell may have gaps between its marks, so its centre is a mean and needn't be a level. Weight in a distant band can pull a mark far out, and the centre too.", "Densities of states are of both spins, and are converged to about 5%, except beside narrow peaks and in dips. Those at the Fermi level are averaged over about 0.1 eV, so beside a steep edge they take in its tail.", "The rest of the states lies in shells that aren't named, such as most elements' outer s, or in no orbital, as between the atoms. Most metals' empty p shells aren't projected on, so their neighbours' counts and shares take in part of that weight.", "The d shell of Sc is wide enough to take in part of the neighbours' states, so its weight in the filled states and at the Fermi level can be too high.", "The remaining notes are on the crystal's structure and ground state.", "r²SCAN can give a metal moments that are too large, or that the real one lacks, and can choose the wrong order."], "caution": "The crystal's structure or ground state is in some doubt; see the notes after the results.", "structure": {"cell": {"a": 11.525, "b": 3.564, "c": 10.06}, "sites": [["Sc", "4c", 0.202, 0.25, 0.0798], ["Co", "4c", 0.1755, 0.25, 0.7773], ["Co", "4c", 0.2, 0.25, 0.3819], ["Co", "4c", 0.4324, 0.25, 0.9645], ["Co", "4c", 0.4851, 0.25, 0.5934], ["Co", "4c", 0.49, 0.25, 0.2132], ["P", "4c", 0.1166, 0.25, 0.5789], ["P", "4c", 0.366, 0.25, 0.7648], ["P", "4c", 0.3908, 0.25, 0.4011]], "relaxed_in": "r²SCAN", "starting_structure": "a calculated one from the Materials Project"}, "values": {"filled_shells": {"Sc 3d": {"electrons_per_atom": 2.1, "centre_eV": -3.0, "lower_mark_eV": -8.5, "upper_mark_eV": -0.6}, "Co 3d": {"electrons_per_atom": 7.9, "centre_eV": -2.32, "lower_mark_eV": -4.9, "upper_mark_eV": -0.8}, "P 3p": {"electrons_per_atom": 3.8, "centre_eV": -5.57, "lower_mark_eV": -7.4, "upper_mark_eV": -2.8}}, "states_at_the_fermi_level_per_eV_per_atom": 0.27, "mean_states_per_eV_per_atom_in_ranges_from_the_fermi_level": {"−1.5 to 0 eV": 1.02, "−0.3 to 0 eV": 0.36, "0 to 0.3 eV": 0.34, "0 to 1.5 eV": 0.55}, "shares_at_the_fermi_level_percent": {"Co 3d": 73, "P 3p": 11, "Sc 3d": 10, "the rest": 6}, "states_at_the_fermi_level_per_eV_per_atom_of_its_element": {"Sc 3d": 0.25, "Co 3d": 0.36, "P 3p": 0.09}}, "ground_state": {"method": "r²SCAN", "program": "our DFT code", "energy_above_hull_meV_per_atom": 0, "magnetic_order": "antiferromagnetic", "kind_of_order_is_decided_in_this_method": false}, "notes_on_the_results": {"notes": ["Within 1.5 eV of the Fermi level the density of states, per eV and atom and averaged over about 0.1 eV, is highest (1.69) at −1.30 eV. Within 1.5 eV of the Fermi level it is lowest (0.27) at the Fermi level.", "The remaining notes are on the crystal's structure and ground state.", "The magnetic order is undecided, since the lowest states are too close to rank with confidence."]}, "run_times": {"this_property": ["Our DFT code, r²SCAN single point with density of states (36 atoms, 120 k-points, 756-point k-mesh for the density of states, spin-polarised): 8.9 min on 16 vCPUs (AMD EPYC)."]}}